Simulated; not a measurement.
{"formula": "Sc4SeS5", "space_group": "C2/m", "property": "elastic stiffness", "method": {"name": "r²SCAN, from the stresses under strains of about 1% with the atoms relaxed, at 0 K", "program": "dft", "known_error": "In our tests of r²SCAN on semiconductors and insulators without moments, the bulk modulus was typically 6% from the measured one (167 crystals), and the shear modulus 4%, mostly too high (57)."}, "notes": ["The constants are the independent ones, in Voigt's notation, with x along a and y in the plane of a and b.", "The first three moduli are a polycrystal's, as Hill's means of Reuss's and Voigt's bounds, and they give the sound speeds and the Debye temperature. The hydrostatic bulk modulus is a single crystal's, in the limit of zero pressure. The minimum conductivity is Cahill's estimate of what vibrations alone would carry in the same solid fully disordered, at high temperature, and isn't the crystal's.", "An elastically stable crystal can still have unstable vibrations."], "caution": "The crystal's structure or ground state is in some doubt; see the notes after the results.", "values": {"bulk_modulus_GPa": 56.7, "shear_modulus_GPa": 34.7, "young_modulus_GPa": 86.5, "poisson_ratio": 0.25, "elastically_stable": true, "elastic_constants_GPa": {"C11": 140, "C12": 31.9, "C13": 32.8, "C22": 138, "C23": 30.4, "C33": 78.0, "C44": 37.1, "C55": 23.7, "C66": 37.3, "C15": -5.6, "C25": -6.0, "C35": -12.2, "C46": -7.5}, "density_g_per_cm3": 3.14, "hydrostatic_bulk_modulus_GPa": 52.8, "bulk_modulus_bounds_GPa": [52.8, 60.7], "shear_modulus_bounds_GPa": [32.4, 37.0], "universal_anisotropy_index": 0.86, "bulk_over_shear_modulus": 1.64, "young_moduli_along_x_y_z_GPa": [123, 123, 61.9], "linear_compressibilities_along_x_y_z_per_TPa": [3.98, 4.31, 10.6], "longitudinal_sound_speed_km_per_s": 5.73, "transverse_sound_speed_km_per_s": 3.33, "mean_sound_speed_km_per_s": 3.69, "debye_temperature_K": 391, "minimum_lattice_thermal_conductivity_W_per_m_K": 0.87}, "structure": {"cell": {"a": 16.132, "b": 3.732, "c": 7.65, "beta": 105.49}, "sites": [["Sc", "4i", 0.1809, 0, 0.1175], ["Sc", "4i", 0.495, 0, 0.7297], ["Se", "2a", 0, 0, 0], ["S", "2c", 0, 0, 0.5], ["S", "4i", 0.3386, 0, 0.1343], ["S", "4i", 0.3379, 0, 0.674]], "relaxed_in": "r²SCAN", "starting_structure": "a calculated one from the Alexandria database"}, "ground_state": {"method": "r²SCAN", "program": "dft", "energy_above_hull_meV_per_atom": 95, "magnetic_order": "none"}, "notes_on_the_results": {"notes": ["The remaining notes are on the crystal's structure and ground state.", "In r²SCAN, a gap as narrow as this crystal's is often half the real one, or less."]}, "run_times": {"this_property": ["r²SCAN relaxation in a fixed cell for the elastic constants, 4 runs (10 atoms, 2,601 k-points): from 2.7 min (6 steps) to 6.4 min (9 steps) on 16 vCPUs, summing to 16 min.", "r²SCAN relaxation in a fixed cell for the elastic constants, 4 runs (10 atoms, 2,601 k-points): from 67 s (6 steps) to 2.3 min (7 steps) on one H100 GPU, summing to 7.3 min.", "Together these used 4.3 vCPU-hours and 7.3 min of an H100."]}}